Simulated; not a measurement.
{"formula": "Sr2ZnBiP", "space_group": "P2_1/m", "property": "lattice thermal conductivity", "of": {"temperature_K": 600}, "method": {"name": "the phonons' Boltzmann equation with three-phonon, four-phonon and isotope scattering, and wave-like tunnelling between branches, on forces from r²SCAN+rVV10", "program": "The DFT code, phono3py 4.13 and FourPhonon 1.3, with our own scripts for the force constants", "known_error": "In our test of r²SCAN near 300 K on 44 crystals that are bonded in three dimensions, it lay typically 13% above single crystals' measured values and 50% above polycrystals', and one in ten was off by a factor of 2."}, "notes": ["The crystal is taken as perfectly ordered, and any mixing of its elements on one kind of site, as in a solid solution, would usually lower the conductivity, and greatly if their masses differ widely.", "The conductivity is a mean over directions, for the perfect lattice as it is at 0 K, whether or not that survives to this temperature.", "The force constants were fitted to the forces in 142 randomly displaced supercells, with Born charges found by perturbation theory with r²SCAN.", "The strongest bonds set the cubic forces' share, which says little of a loosely held atom.", "The carriers' medians are weighted by the heat that each mode carries, and that of the free path needn't be the product of the other two. These medians follow whichever modes still carry the heat, so more scattering can raise them.", "The carriers' speed along a direction is only its part that way, and the figures that name no direction are of the mean.", "Branches are counted from the lowest at each wavevector.", "The phonons' mesh has 945 wavevectors, and a listed mode's share of the heat is that of all its equivalent wavevectors together. The modes nearest Γ also stand for the longer waves that the mesh misses, so their shares, and those of the lowest frequencies, depend on the mesh. The four-phonon rates are sampled at random, so the lifetime and share of a mode that is scattered mostly that way can be far off.", "Tunnelling between branches is in the conductivity, and is left out of the shares of the heat and of the medians.", "An element's sites are numbered in the order in which the structure lists them.", "Wavevectors q are in the reciprocal axes of the conventional cell.", "The vibrations are calculated without spin–orbit coupling, which can shift them with such heavy atoms.", "The remaining notes are on the crystal's structure and ground state.", "Without spin–orbit coupling, the gap in r²SCAN+rVV10 of a compound of Pb, Bi or Po can be far wider than the real one, as it is in PbTe and Bi₂Te₃.", "With spin–orbit coupling a gap in r²SCAN+rVV10 is usually too narrow, so it needn't be nearer the real one than the gap without."], "values": {"conductivity_W_per_m_K": 0.91, "conductivity_by_axis_W_per_m_K": {"a": 0.66, "b": 1.4, "c": 0.58}, "principal_conductivities_W_per_m_K": [0.57, 0.71, 1.4], "isotopically_pure_conductivity_W_per_m_K": 0.91, "conductivity_in_100_nm_grains_W_per_m_K": 0.72, "conductivity_by_axis_within_one_100_nm_grain_W_per_m_K": {"a": 0.52, "b": 1.1, "c": 0.47}, "frequency_below_which_heat_is_carried_in_100_nm_grains_cm-1": {"50%": 38, "90%": 102}, "percent_of_heat_by_the_lowest_three_branches_in_100_nm_grains": 63, "lattice_thermal_diffusivity_mm2_per_s": 0.68, "isochoric_heat_capacity_MJ_per_m3_K": 1.34, "heat_carriers": {"median_free_path_nm": 15, "median_speed_km_per_s": 1.7, "median_lifetime_ps": 7.8, "percent_of_heat_capacity_that_carries_half_the_heat": 0.86}, "heat_carriers_along_the_best_direction": {"median_speed_km_per_s": 1.5, "median_lifetime_ps": 6.4, "percent_of_heat_capacity_that_carries_half_the_heat": 0.72}, "heat_carriers_along_the_worst_direction": {"median_speed_km_per_s": 1.2, "median_lifetime_ps": 8.7, "percent_of_heat_capacity_that_carries_half_the_heat": 0.38}, "frequency_below_which_heat_is_carried_cm-1": {"50%": 31, "90%": 93}, "percent_of_heat_by_frequency_cm-1": {"0 to 20": 24, "20 to 40": 38, "40 to 60": 15, "60 to 80": 8, "80 to 100": 7, "100 to 120": 2, "120 to 140": 1, "over 140": 5}, "percent_of_heat_by_branch": {"1": 24, "2": 22, "3": 24, "4": 3, "5": 3, "6": 2, "7 to 30": 22}, "modes_that_carry_the_most_heat": [{"branch": 3, "at": "q = (0, 1/15, 0)", "equivalent_wavevectors": 2, "frequency_cm-1": 21, "speed_km_per_s": 4.0, "lifetime_ps": 47, "percent_of_heat": 5.0}, {"branch": 3, "at": "q = (1/9, 1/15, 0)", "equivalent_wavevectors": 4, "frequency_cm-1": 26, "speed_km_per_s": 3.6, "lifetime_ps": 24, "percent_of_heat": 3.5}, {"branch": 2, "at": "q = (0, 1/15, 1/7)", "equivalent_wavevectors": 4, "frequency_cm-1": 15, "speed_km_per_s": 2.0, "lifetime_ps": 57, "percent_of_heat": 2.7}, {"branch": 1, "at": "q = (0, 1/15, 0)", "equivalent_wavevectors": 2, "frequency_cm-1": 11, "speed_km_per_s": 2.1, "lifetime_ps": 86, "percent_of_heat": 2.5}, {"branch": 3, "at": "q = (0, 0, 1/7)", "equivalent_wavevectors": 2, "frequency_cm-1": 17, "speed_km_per_s": 3.1, "lifetime_ps": 36, "percent_of_heat": 2.4}, {"branch": 2, "at": "q = (1/9, 0, 0)", "equivalent_wavevectors": 2, "frequency_cm-1": 11, "speed_km_per_s": 2.0, "lifetime_ps": 88, "percent_of_heat": 2.3}, {"branch": 3, "at": "q = (1/9, 0, −1/7)", "equivalent_wavevectors": 2, "frequency_cm-1": 18, "speed_km_per_s": 2.8, "lifetime_ps": 27, "percent_of_heat": 1.5}, {"branch": 1, "at": "q = (1/9, 0, 0)", "equivalent_wavevectors": 2, "frequency_cm-1": 8, "speed_km_per_s": 1.5, "lifetime_ps": 95, "percent_of_heat": 1.3}], "heat_capacity_weighted_anharmonic_linewidth_percent_of_frequency": 3.9, "that_linewidth_without_four_phonon_scattering_percent": 2.6, "cubic_forces_at_classical_thermal_displacements_percent_of_harmonic": 30, "four_phonon_percent_of_heat_carrying_phonons_scattering": 16, "tunnelling_percent_of_conductivity": 12}, "structure": {"cell": {"a": 7.585, "b": 4.484, "c": 9.378, "beta": 106.74}, "sites": [["Sr", "2e", 0.1946, 0.25, 0.3932], ["Sr", "2e", 0.2259, 0.25, 0.9733], ["Zn", "2e", 0.5191, 0.25, 0.74], ["Bi", "2e", 0.6938, 0.25, 0.3014], ["P", "2e", 0.8286, 0.25, 0.8235]], "relaxed_in": "r²SCAN+rVV10", "starting_structure": "a calculated one from the Alexandria database"}, "ground_state": {"method": "r²SCAN+rVV10", "program": "dft", "energy_above_hull_meV_per_atom": 3, "magnetic_order": "none"}, "notes_on_the_results": {"notes": ["The direction of the lowest principal value lies 19° from c.", "The conductivity would be 23% higher without four-phonon scattering, and 1% lower in the relaxation-time approximation.", "Our own correction for the longest sound waves, which phono3py's mesh samples poorly, gives 12% of the conductivity.", "The grains' walls are taken to scatter every phonon. The conductivity in grains includes 0.11 W/(m K) of tunnelling, which was calculated again with the walls' scattering added to the modes' widths. The values by axis within one grain include tunnelling.", "Tunnelling isn't calculated again for the mean values without four-phonon scattering and with one isotope of each element, but is held at 0.11 W/(m K).", "By the fitted force constants, the lowest optical mode at Γ is 42 cm⁻¹, moving the atoms mostly along c, with 69% of its kinetic energy on Bi and 23% on Sr (12% on Sr2 and 11% on Sr1); and the lowest mode of the waves that double the cell, at q = (0, 0, 1/2), is 24 cm⁻¹, moving the atoms mostly along a, with 48% of its kinetic energy on Bi, 27% on Sr (22% on Sr2) and 18% on Zn. Under 40 cm⁻¹ the fit can be off by tens of cm⁻¹, and can hide a weak instability. A mode can be low because its atoms are heavy, so these shares needn't show which atom is held most loosely.", "A separate calculation of its harmonic spectrum, by frozen waves, found no imaginary mode at its own wavevectors."]}, "run_times": {"this_property": ["Drawing of randomly displaced supercells: 2 s on 4 vCPUs (AMD EPYC).", "r²SCAN+rVV10 single point, 146 runs: from 7 s (30 atoms, 8 k-points) to 30 s (50 atoms, 2×2×2 k-mesh) on 16 vCPUs (AMD EPYC), summing to 32 min.", "r²SCAN DFPT permittivity and Born charges with their ground state (10 atoms, 120 k-points, further k-points of its own for the field's response): 2.2 min on 16 vCPUs (AMD EPYC).", "phono3py and FourPhonon, phonon Boltzmann transport with three-phonon scattering and randomly sampled four-phonon processes, after a fit of force constants to given forces (10 atoms, 945 three-phonon q-points): 5.3 min on 16 vCPUs (AMD EPYC).", "Together these used 10 vCPU-hours."]}}